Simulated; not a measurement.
{"molecule": "PbCl", "what": "The cross section and rate for the ionisation of lead monochloride by electrons, with its polarisability, in the gas", "formula": "ClPb", "about": "Each species is calculated as one molecule in vacuum, in its lowest form found. Molecules are chosen to fill series, and some have never been made.", "series": ["The ions of MCl, in the gas", "The ions of PbX, in the gas", "The ions of PbClₙ, in the gas"], "method": {"structure": "The lowest form found of the neutral, a doublet, from starts that the learned potential OrbMol-v2 proposed. It was relaxed in ωB97X-D3(BJ), in PySCF.", "cross_section": "The binary-encounter-Bethe (BEB) model of Kim and Rudd (Phys. Rev. A 50, 3954), a formula with no fitted constant, on the binding and kinetic energies of Hartree–Fock orbitals from PySCF 2.15.1. Those are in def2-TZVP. The level with the largest share (94%) of the orbital that ωB97X-D3(BJ)'s ion lacks is moved to ωB97M-V's vertical ionisation energy, as is any that lies above that, and the others keep Hartree–Fock's energies, which are often too deep. The rates depend strongly on those levels, so they're rougher than the peak. It's the total over all the ions that a collision gives, but leaves out excitation followed by autoionisation. Orbitals of like energies are listed together. Atoms beyond Ne have that basis uncontracted, and SBKJC core potentials, after Huo and Kim (Chem. Phys. Lett. 319, 576). Ionisation from those cores is left out. Pb's 5d shell would add 13% to PbF2's peak.", "on_G₀W₀'s_levels": "The same sum, on ωB97X-D3(BJ)'s orbitals in that basis, with their binding energies from PySCF's G₀W₀ (density-fitted, by analytic continuation), and with no level moved. Each estimates a band of the photoelectron spectrum, without spin–orbit coupling, though beyond about 20 eV a real band often breaks up into satellites. Levels that DFT puts deeper than 40 eV only keep DFT's energies, and are marked so. A level's make-up is Löwdin's, in the free atoms' orbitals. Each spin has levels of its own, which only roughly stand for the ion's multiplets.", "dipole_and_polarisability": "ωB97M-V without its VV10 term, in PySCF, with all electrons in x2c-TZVPPall and diffuse functions. The polarisability is the electronic part alone, from the dipole in small static fields."}, "checks_against_measurements": ["On 13 measured peak cross sections of main-group molecules (etchants, CO2 and halides of Si, Ga, Ge and Sn), BEB on Hartree–Fock's levels is off by a mean of 1.54 Å² (20.6%), and it misses the limits that were set beforehand (20% in values, 50% in their differences, and 85% of those with the right sign). Its mean signed error is -9.8%, and its largest is 3.71 Å². Its differences between related molecules are 38% off, and 10 of the 11 that are clearly not zero have the right sign. On those 13, BEB on G₀W₀'s levels is off by 22.7%, and misses the limits too. On 7 more (alcohols, oxides of nitrogen and C2H2), which are too few to judge, the two are off by 12.5% and 20.6%, or 16.1% and 19.5% with a rough value for SiMe4.", "The rates, and the cross sections away from the peak, aren't checked.", "On 240 measured photoelectron bands up to 20 eV, of 50 small closed-shell molecules with no metal (matched in order), G₀W₀ is off by a mean of 0.24 eV (1.6%) and at most 1.0 eV, which passes the limit of 3% that was set beforehand. On 58 measured first bands of closed shells, many with heavy atoms, G₀W₀ is off by a mean of 0.15 eV (1.3%) and at most 0.5 eV, which passes the limit of 3% that was set beforehand. Radicals' aren't checked.", "On 16 measured polarisabilities (of hydrides, halides, three metallocenes and OsO4), ωB97M-V is off by a mean of 0.31 Å³ (3.6%), which passes the limit of 6% that was set beforehand, as do its trends. It had no case like this one, so this counts as unchecked."], "vertical_ionisation_energy_eV": {"ωB97M-V": 7.52, "PBE0-D3(BJ)": 7.51, "r²SCAN-D4": 7.54, "B2GP-PLYP-D3(BJ)": 7.46, "CCSD(T)": 7.48}, "Hartree–Fock_orbitals_[binding_eV,kinetic_eV,electrons]": [[7.1, 9.5, 1, "moved to the ionisation energy"], [11.1, 18.1, 1], [11.4, 19.1, 1], [11.7, 21.5, 3], [12.0, 21.2, 1], [16.1, 11.3, 1], [17.5, 9.9, 1], [28.1, 14.0, 2]], "BEB_cross_section_Å²": {"8 eV": 0.117, "10 eV": 0.602, "12 eV": 1.16, "15 eV": 2.64, "20 eV": 4.62, "30 eV": 6.79, "50 eV": 7.96, "70 eV": 7.81, "100 eV": 7.13, "200 eV": 5.18, "500 eV": 2.83, "1000 eV": 1.67}, "its_peak": {"eV": 54, "Å²": 7.98}, "BEB_rate_coefficient_for_Maxwellian_electrons_m³_per_s": {"kT = 2 eV": {"value": 7.1e-16, "with_the_methods'_highest_and_lowest_ionisation_energies": [7.1e-16, 7.4e-16]}, "kT = 3 eV": {"value": 3.9e-15, "with_the_methods'_highest_and_lowest_ionisation_energies": [3.9e-15, 4e-15]}, "kT = 5 eV": {"value": 1.9e-14, "with_the_methods'_highest_and_lowest_ionisation_energies": [1.9e-14, 1.9e-14]}, "kT = 10 eV": {"value": 7.5e-14, "with_the_methods'_highest_and_lowest_ionisation_energies": [7.5e-14, 7.5e-14]}}, "on_G₀W₀'s_levels": {"G₀W₀_levels_[binding_eV,kinetic_eV,electrons,make-up]": [[7.0, 9.9, 1, "89% Pb 6p"], [10.9, 19.2, 1, "66% Cl 3p"], [11.0, 21.5, 3, "94% Cl 3p"], [11.2, 20.5, 2, "81% Cl 3p"], [15.7, 10.5, 1, "76% Pb 6s"], [16.4, 9.9, 1, "80% Pb 6s"], [23.7, 14.0, 2, "88% Cl 3s"]], "BEB_cross_section_Å²": {"8 eV": 0.292, "10 eV": 0.843, "12 eV": 1.63, "15 eV": 3.24, "20 eV": 5.36, "30 eV": 7.66, "50 eV": 8.8, "70 eV": 8.57, "100 eV": 7.77, "200 eV": 5.59, "500 eV": 3.04, "1000 eV": 1.79}, "its_peak": {"eV": 52, "Å²": 8.81}, "BEB_rate_coefficient_for_Maxwellian_electrons_m³_per_s": {"kT = 2 eV": 1e-15, "kT = 3 eV": 5.1e-15, "kT = 5 eV": 2.3e-14, "kT = 10 eV": 8.6e-14}, "agreement": "Its first level, at 7.00 eV, is 1% above ωB97M-V's vertical ionisation energy without its spin–orbit shift. Its peak is 10% above that on Hartree–Fock's levels, and its rate at kT = 3 eV is 30% above theirs."}, "in_ωB97M-V": {"dipole_moment_D": 3.62, "mean_polarisability_Å³": 9.56}, "atoms_in_ωB97X-D3(BJ)_Å": "Pb 0.000 0.000 0.000; Cl -0.211 -2.425 0.262", "run_times": ["ωB97X-D3(BJ) relaxations of a neutral species, with its vibrations, and its single points in four functionals and with spin–orbit coupling, and its ions at that structure, its Hartree–Fock orbitals and its dipole in small fields, in PySCF (2 atoms): 182 s on 4 vCPUs (AMD EPYC).", "ωB97X-D3(BJ) single points of a neutral and its cation, with the neutral's Hartree–Fock orbitals and G0W0 levels, in PySCF (2 atoms): 22 s on 4 vCPUs (AMD EPYC)."]}